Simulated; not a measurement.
{"material": "amorphous SiO₂/largely crystalline HfO₂ with an oxide layer of Nd", "family": "dipole layers between amorphous silica and largely crystalline hafnia", "design": {"dopant": "Nd", "codopant": null, "share": 50}, "added_cations_1e14_per_cm2": {"Nd": 7.26}, "method": "Learned potentials made this structure. NEP89 quenched the two films, and PET-MAD relaxed them, and then, with every mass set to 25 u, melted the middle of the stack at 5000 K, held it at 3200 K for 4.5 ps, cooled it to 1400 K in 9 ps and then to 100 K, and relaxed it. r²SCAN in our DFT code at 500 eV (PAW, Γ point, dipole correction) then relaxed it for up to 12 steps, towards 0.12 eV/Å. Atoms tagged 0 stayed where the potentials put them, and those tagged 2 moved as one body. The undoped stacks' and crystalline oxides' values were calculated beforehand in our DFT code, with the same PAW files. A threshold shift is the vacuum step of a blank, which is the same stack with a layer of HfO₂, less this stack's. The learned potential is poor for open 4f shells, so it melted La in place of Nd, and only the DFT relaxation tells the two apart. There Nd is trivalent, with its 4f electrons held in the core, so their levels are left out of the gap.", "check_against_measurements": "This method missed its check: for six elements, differences between mean shifts were 0.32 V off, where 0.25 was allowed and predicting no change gives 0.44. That supports a large change's direction, and not its size. The other quantities are unchecked. No measured shift was compared for Nd.", "limits": "There is no silicon channel, gate metal or fixed charge, and the layer was put at the interface by hand. The potentials have no explicit long-range electrostatics. PET-MAD's energies favour large dipoles more than r²SCAN's do, so it probably exaggerates differences between layers. The slab's free faces can set its gap. The melt's height is fixed by an assumed volume for each oxide, which the added thickness mostly repeats.", "note": "This is one small glass. Its step scatters from glass to glass by 0.6 to 1.2 V, depending on the layer, so only the mean of many is a prediction. A state's shares are as our DFT code divides it among the atoms, and another division would give other shares.", "caution": "Some of these results are doubtful; see the notes after them.", "zero_of_the_shifts": "The blank only adds HfO₂ to HfO₂, which should shift nothing, yet its vacuum step lies 0.26 ± 0.05 V from that of the stack with no layer, for an unknown cause. So the zero of these shifts is unsure by about that much, and those from the blank were mostly more negative than the measured ones.", "threshold_shift_of_all_cells_V": {"mean": -0.508, "standard_error": 0.069, "cells": 127, "mean_from_the_stack_with_no_layer": -0.242}, "r2SCAN": {"vacuum_step_hafnia_less_silica_eV": -1.338, "slab_gap_eV": 3.872, "highest_filled_state_shares": {"O": 0.95, "Si": 0.01, "Hf": 0.02, "Nd": 0.02}, "lowest_empty_state_shares": {"O": 0.39, "Si": 0.0, "Hf": 0.61, "Nd": 0.0}, "threshold_shift_V": 0.043, "largest_force_left_eV_per_angstrom": 0.104, "dopants": {"Nd": {"effective_coordination_number": 5.27, "oxygen_bond_angstrom": 2.378, "share_of_its_oxygens_on_Si": 0.57, "share_of_its_oxygens_on_Hf": 0.5}}, "Si_O_Si_bridges": 40, "oxygens_on_one_Si": 16, "O_O_bonds": 0}, "structure_from_the_learned_potentials": {"cell_angstrom": [10.5, 10.5, 29.0], "elements": "O O Si O O O O Si O O O Si O O O Si O Si Si O O O O O O O Si O Si Si O O O Si O O Si O Si O Si O O O O Si O O Si O Si O O O O Si O O Si O O Si Si O O Si Si O Si Si O O O O Hf O O O O O O O O O Hf Hf O Hf Hf O O Hf O Hf O O O Hf O Hf Hf O O O O O O Hf Hf O O O Hf Hf O O Hf O Hf O O Hf O O O Hf O O O O Hf Hf O Hf O O O Hf O O O O Hf Hf Nd O O Nd Nd Nd Nd O O O O O O Nd Nd O O O O Nd", "tags": "10001001100001100100101100100110101011111001100111110011100001001111001122121112221222121112211211212121222122111212121122221221111222112111212111111111111111111111", "positions_angstrom": [[6.249, 9.067, 9.772], [10.329, 9.98, 5.295], [3.38, 1.358, 5.998], [6.757, 5.049, 8.192], [0.977, 9.304, 9.586], [6.169, 8.656, 5.494], [4.841, 9.188, 7.677], [7.565, 5.157, 13.744], [6.145, 8.382, 16.529], [3.032, 5.545, 5.069], [8.821, 7.913, 5.37], [7.364, 7.682, 6.038], [7.902, 3.769, 6.223], [8.005, 7.291, 10.15], [3.06, 2.026, 10.206], [0.332, 0.782, 6.113], [10.494, 8.426, 7.403], [4.142, 2.098, 9.004], [10.331, 9.633, 8.492], [9.469, 2.91, 8.219], [10.373, 2.672, 10.657], [4.723, 3.605, 8.819], [8.144, 5.975, 12.421], [5.216, 0.878, 9.306], [10.488, 4.592, 6.514], [1.016, 7.548, 5.104], [10.094, 3.743, 9.529], [3.54, 8.05, 5.732], [9.413, 3.357, 6.658], [10.434, 8.371, 12.594], [9.373, 10.391, 15.945], [0.295, 0.471, 7.716], [0.889, 4.587, 8.986], [10.304, 8.426, 5.773], [6.288, 4.306, 13.113], [1.853, 0.997, 5.677], [2.099, 8.823, 10.687], [5.377, 5.828, 10.296], [3.195, 2.747, 11.675], [10.152, 1.691, 13.515], [5.265, 9.213, 15.34], [9.912, 2.078, 5.791], [6.963, 6.157, 5.734], [6.644, 3.542, 10.542], [9.208, 4.967, 10.187], [3.625, 4.202, 5.836], [1.872, 6.428, 7.235], [1.205, 9.303, 12.034], [7.612, 8.44, 9.124], [3.568, 9.462, 10.142], [5.87, 4.565, 9.488], [6.004, 0.175, 15.217], [3.558, 1.579, 7.605], [3.666, 2.724, 5.146], [8.629, 4.178, 14.42], [4.885, 9.791, 9.199], [5.357, 8.383, 13.974], [4.324, 0.111, 5.531], [2.386, 6.914, 5.751], [5.187, 4.408, 6.203], [7.48, 7.823, 7.637], [8.9, 6.297, 11.033], [4.714, 9.126, 6.075], [2.556, 3.998, 7.059], [2.564, 7.355, 11.123], [1.094, 2.304, 13.965], [6.26, 3.034, 12.051], [2.905, 4.294, 11.54], [6.7, 4.818, 6.58], [1.29, 4.928, 7.471], [0.996, 3.893, 14.322], [8.822, 9.617, 9.151], [6.502, 5.712, 23.866], [1.252, 8.466, 22.106], [2.956, 3.486, 18.394], [1.243, 5.739, 21.914], [4.915, 4.838, 18.164], [9.661, 2.62, 16.415], [6.791, 6.974, 19.503], [4.755, 8.468, 22.094], [4.754, 0.493, 21.909], [6.502, 0.462, 23.862], [9.672, 7.344, 16.838], [2.999, 5.714, 23.86], [10.004, 9.586, 22.403], [8.25, 1.749, 23.499], [3.029, 4.918, 20.124], [8.25, 6.998, 23.496], [1.374, 0.673, 19.713], [4.706, 2.253, 18.425], [1.22, 4.604, 18.164], [4.752, 1.751, 23.492], [4.75, 3.217, 22.103], [4.546, 0.768, 19.823], [2.97, 9.916, 20.168], [10.001, 8.151, 23.931], [3.748, 9.514, 15.922], [8.416, 0.427, 19.743], [6.499, 8.154, 23.918], [4.949, 5.918, 19.812], [4.751, 7.003, 23.487], [2.879, 2.026, 20.161], [6.499, 2.903, 23.927], [7.216, 1.85, 19.151], [1.247, 3.214, 22.103], [9.998, 5.709, 23.866], [8.257, 8.463, 22.106], [10.188, 8.423, 18.426], [9.997, 4.333, 22.396], [9.998, 2.901, 23.924], [8.242, 9.36, 18.446], [3.101, 6.995, 16.667], [8.292, 5.53, 19.768], [2.998, 4.334, 22.396], [10.051, 1.279, 18.844], [3.005, 8.153, 23.917], [3.04, 8.554, 17.761], [10.005, 0.461, 23.875], [0.276, 1.058, 16.788], [4.43, 7.667, 19.012], [2.999, 2.902, 23.923], [3.004, 9.586, 22.392], [8.257, 0.487, 21.918], [4.752, 5.738, 21.91], [9.988, 4.486, 20.324], [1.25, 1.75, 23.495], [3.006, 0.462, 23.86], [4.696, 10.076, 18.204], [1.992, 1.708, 17.902], [9.749, 6.918, 19.673], [6.487, 3.387, 18.124], [6.501, 4.335, 22.397], [8.248, 3.21, 22.103], [1.248, 7.0, 23.495], [10.167, 9.736, 20.285], [7.039, 6.236, 14.798], [8.249, 5.738, 21.914], [1.064, 5.763, 19.775], [6.49, 4.488, 20.258], [6.406, 9.961, 20.239], [1.247, 0.491, 21.914], [1.555, 7.499, 18.886], [6.508, 9.586, 22.392], [6.25, 8.703, 18.559], [7.961, 1.823, 14.96], [6.287, 2.889, 16.243], [9.127, 9.305, 12.733], [8.483, 8.347, 15.135], [4.088, 1.47, 16.087], [9.298, 0.951, 11.588], [10.119, 4.81, 16.252], [1.198, 9.793, 17.883], [10.249, 7.144, 11.428], [0.113, 7.514, 13.943], [3.357, 3.647, 16.436], [2.218, 2.042, 12.776], [7.359, 1.94, 12.505], [4.781, 7.052, 12.078], [1.565, 5.603, 12.728], [4.748, 2.448, 12.158], [8.107, 4.655, 17.99], [1.608, 1.424, 15.251], [3.551, 6.044, 13.666], [4.538, 5.648, 15.691]]}, "structure_after_r2SCAN": {"cell_angstrom": [10.5, 10.5, 29.0], "elements": "O O Si O O O O Si O O O Si O O O Si O Si Si O O O O O O O Si O Si Si O O O Si O O Si O Si O Si O O O O Si O O Si O Si O O O O Si O O Si O O Si Si O O Si Si O Si Si O O O O Hf O O O O O O O O O Hf Hf O Hf Hf O O Hf O Hf O O O Hf O Hf Hf O O O O O O Hf Hf O O O Hf Hf O O Hf O Hf O O Hf O O O Hf O O O O Hf Hf O Hf O O O Hf O O O O Hf Hf Nd O O Nd Nd Nd Nd O O O O O O Nd Nd O O O O Nd", "tags": "10001001100001100100101100100110101011111001100111110011100001001111001122121112221222121112211211212121222122111212121122221221111222112111212111111111111111111111", "positions_angstrom": [[6.276, 9.017, 9.777], [10.329, 9.98, 5.295], [3.38, 1.358, 5.998], [6.757, 5.049, 8.192], [1.016, 9.302, 9.549], [6.169, 8.656, 5.494], [4.841, 9.188, 7.677], [7.676, 5.146, 13.665], [6.473, 8.53, 16.213], [3.032, 5.545, 5.069], [8.821, 7.913, 5.37], [7.364, 7.682, 6.038], [7.902, 3.769, 6.223], [8.121, 7.256, 10.093], [3.14, 1.928, 10.156], [0.332, 0.782, 6.113], [10.494, 8.426, 7.403], [4.208, 2.08, 8.97], [10.331, 9.633, 8.492], [9.469, 2.91, 8.219], [10.457, 2.539, 10.564], [4.723, 3.605, 8.819], [8.194, 6.059, 12.388], [5.33, 0.884, 9.228], [10.488, 4.592, 6.514], [1.016, 7.548, 5.104], [10.133, 3.681, 9.529], [3.54, 8.05, 5.732], [9.413, 3.357, 6.658], [10.564, 8.309, 12.504], [9.507, 10.391, 15.679], [0.295, 0.471, 7.716], [0.893, 4.574, 8.98], [10.304, 8.426, 5.773], [6.426, 4.232, 13.086], [1.853, 0.997, 5.677], [2.172, 8.833, 10.616], [5.442, 5.839, 10.308], [3.27, 2.698, 11.587], [10.264, 1.714, 13.419], [5.575, 9.321, 15.016], [9.912, 2.078, 5.791], [6.963, 6.157, 5.734], [6.689, 3.527, 10.489], [9.25, 4.873, 10.249], [3.625, 4.202, 5.836], [1.872, 6.428, 7.235], [1.321, 9.268, 11.986], [7.652, 8.417, 9.122], [3.648, 9.5, 10.132], [5.882, 4.566, 9.49], [6.223, 0.329, 14.965], [3.558, 1.579, 7.605], [3.666, 2.724, 5.146], [8.806, 4.197, 14.262], [4.952, 9.808, 9.174], [5.844, 8.546, 13.64], [4.324, 0.111, 5.531], [2.386, 6.914, 5.751], [5.187, 4.408, 6.203], [7.48, 7.823, 7.637], [8.996, 6.262, 11.003], [4.714, 9.126, 6.075], [2.556, 3.998, 7.059], [2.682, 7.364, 10.998], [1.233, 2.325, 13.806], [6.349, 2.997, 11.991], [2.905, 4.22, 11.426], [6.7, 4.818, 6.58], [1.29, 4.928, 7.471], [1.168, 3.932, 14.11], [8.831, 9.625, 9.16], [6.774, 5.74, 23.541], [1.524, 8.494, 21.78], [3.159, 3.489, 18.08], [1.516, 5.767, 21.589], [5.203, 4.894, 17.825], [9.849, 2.608, 16.215], [7.053, 7.004, 19.164], [5.028, 8.496, 21.769], [5.027, 0.521, 21.584], [6.775, 0.49, 23.536], [9.844, 7.289, 16.591], [3.272, 5.742, 23.535], [10.277, 9.614, 22.078], [8.523, 1.777, 23.173], [3.294, 4.936, 19.792], [8.523, 7.026, 23.171], [1.65, 0.662, 19.406], [4.952, 2.306, 18.145], [1.442, 4.625, 17.839], [5.024, 1.779, 23.167], [5.023, 3.245, 21.778], [4.81, 0.794, 19.509], [3.247, 9.924, 19.856], [10.274, 8.179, 23.605], [4.031, 9.527, 15.546], [8.68, 0.443, 19.434], [6.772, 8.182, 23.592], [5.213, 5.956, 19.467], [5.024, 7.031, 23.162], [3.137, 2.03, 19.877], [6.772, 2.932, 23.602], [7.456, 1.835, 18.81], [1.52, 3.242, 21.778], [10.271, 5.737, 23.541], [8.53, 8.491, 21.78], [10.434, 8.414, 18.114], [10.27, 4.361, 22.071], [10.271, 2.93, 23.598], [8.505, 9.371, 18.164], [3.472, 6.97, 16.353], [8.56, 5.575, 19.451], [3.271, 4.362, 22.071], [10.311, 1.29, 18.578], [3.278, 8.181, 23.592], [3.3, 8.526, 17.39], [10.278, 0.489, 23.55], [0.45, 1.029, 16.52], [4.698, 7.714, 18.688], [3.272, 2.931, 23.598], [3.277, 9.614, 22.067], [8.53, 0.516, 21.593], [5.025, 5.766, 21.585], [10.249, 4.514, 20.005], [1.522, 1.778, 23.17], [3.279, 0.49, 23.534], [4.936, 10.138, 17.856], [2.241, 1.694, 17.626], [10.032, 6.949, 19.406], [6.742, 3.427, 17.837], [6.774, 4.363, 22.072], [8.521, 3.238, 21.778], [1.521, 7.028, 23.169], [10.438, 9.739, 19.973], [7.121, 6.175, 14.757], [8.522, 5.766, 21.589], [1.328, 5.781, 19.45], [6.759, 4.518, 19.933], [6.651, 9.979, 19.923], [1.52, 0.519, 21.589], [1.815, 7.49, 18.515], [6.781, 9.614, 22.067], [6.505, 8.746, 18.248], [8.153, 1.847, 14.796], [6.47, 2.968, 15.966], [9.251, 9.233, 12.637], [8.635, 8.325, 14.927], [4.337, 1.437, 15.926], [9.37, 0.906, 11.573], [10.274, 4.808, 16.024], [1.425, 9.781, 17.54], [10.382, 7.075, 11.348], [0.269, 7.445, 13.84], [3.58, 3.626, 16.142], [2.305, 1.944, 12.635], [7.464, 1.888, 12.402], [4.922, 7.313, 11.879], [1.836, 5.681, 12.635], [4.828, 2.445, 12.104], [8.386, 4.675, 17.688], [1.806, 1.452, 15.066], [3.85, 6.156, 13.429], [4.815, 5.476, 15.39]]}, "notes_on_the_results": {"known_limit": "Where our DFT code holds a lanthanide's 4f shell in the core, it uses pslibrary's PAW files with an added f projector. That projector was set by agreement with VASP, so a repeat in VASP isn't wholly independent. "}, "run_times": ["melt and quench of 2 cells with the learned potential PET-MAD, 64 runs (164 atoms): 2,869 to 5,592 s each on 4 vCPUs (AMD EPYC, Intel Xeon).", "r²SCAN relaxation in our DFT code, 127 runs (164 atoms): 146 to 1,504 s each on 16 vCPUs (AMD EPYC, Intel Xeon).", "HSE06 single point in our DFT code, 4 runs (164 atoms): 504 to 680 s each on 16 vCPUs (AMD EPYC, Intel Xeon)."]}